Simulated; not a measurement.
{"material": "ZrO2 with Al on 12.5% of the cation sites, Si on 6.25% of the cation sites and compensating vacancies on 3.12% of the O sites, stress-free", "wanted": "its permittivity, stiffness and piezoelectric constants", "series": ["Fluorite oxides with 4 Al on cation sites, 2 Si on cation sites and 2 anion vacancies, in a cell of 32 formula units, stress-free: the host changes", "ZrO2 with 2n Al on cation sites, n Si on cation sites and n anion vacancies, in a cell of 32 formula units, stress-free: the number n changes", "ZrO2 with 4 X on cation sites, 2 Si on cation sites and 2 anion vacancies, in a cell of 32 formula units, stress-free: the element X changes", "ZrO2 with 4 Al on cation sites, 2 X on cation sites and 2 anion vacancies, in a cell of 32 formula units, stress-free: the element X changes"], "method": "Plane-wave PAW DFT in our DFT code, at 0 K, in a neutral periodic cell of 32 formula units, Zr26Al4Si2O62, with a smooth cutoff centred at 570 eV (510 in HSE06). Structures were searched with the learned potential PET-MAD, and relaxed on the forces of r²SCAN+rVV10. The cations are in one fixed quasi-random arrangement. Vacancies and guest anions are on the lowest sites that a search of each stress-free phase found. The search for the tetragonal phase leans against forms in which Hf and Zr lose their eighth bond, so such a form can lie lower. The cell's edges are relaxed and its angles held, but for the monoclinic one. Values in r²SCAN, PBEsol, LDA and HSE06 are each relaxed again in that functional, on its own lattice. Gaps are between the last filled and the first empty level on four k-points that include Γ, after a search for lower electronic states. Optical permittivities and Born charges are by perturbation theory, on k-points that our DFT code refines. The ions' harmonic response, the stiffness and the Berry phases are by finite differences on the k-point (¼, ¼, ¼), and in HSE06 on those four points.", "definitions": "Permittivities are relative and at fixed strain, stiffnesses are at fixed field, and piezoelectric constants are the proper ones. All are those of one domain, with no part from moving walls, hopping defects or a change of phase. Axes 1, 2 and 3 are x, y and z, which lie along or near each cell's a, b and c. In the polar phase a is the long axis, and c points along the polarisation as counted from the fluorite structure. The tetragonal phase has a cell like the fluorite's, and its fourfold axis is that of its largest shift, which is usually a. d33f is along c, with the plane across it clamped. A mean is a third of the trace. The effective polar frequency is that at which one vibration with all the Born charges' strength would give the ions' part of the permittivity. The shifts are means along axis 3, for a field or a strain along it, and linearity is tested only there. Coordinations are Hoppe's effective ones.", "known_errors": ["Mean errors of r²SCAN+rVV10 against measurements at room temperature, with marks that were set beforehand: monoclinic and polar fluorites' static permittivity, 17% on 4 values (mark 25%); bulk yttria-stabilised zirconia's static permittivity, 21% on 4 values (mark 20%) and 44% on 1 change with doping, which misses; doped tetragonal and cubic films' static permittivity, 41% on 6 values (mark 25%), which misses; yttria-stabilised zirconia's optical permittivity, 9% on 1 value (mark 10%).", "For HfO2 and its alloys alone, the sizes were off by these amounts: static permittivity −31 to +145% (8 values).", "For ZrO2 and its alloys alone, the sizes were off by these amounts: static permittivity −11 to +27% (6 values); optical permittivity +9% (1 value).", "Laboratories differ by up to about half on these permittivities. Stiffnesses, piezoelectric constants, strained films and uncompensated vacancies weren't checked against measurements.", "Against denser k-meshes, in one or two doped cells, the semilocal permittivities, stiffnesses and e33 moved by 0.2% at most, and the shears' e by under 2%, but the one k-point splits tetragonal HfO2's two equal principal values by up to 6%.", "In 16 polar cells VASP, along our DFT code's patterns of shifts, differed on average by 2.9% in the ions' part of ε33, 3.7% in e33 and 0.6% in C33.", "In 3 doped hafnias, the standard deviation between two or three quasi-random arrangements was 0 to 2% in the monoclinic phase's mean static permittivity, 1 to 5% in the polar one's, 18 to 39% in the tetragonal one's and 7 to 43% in e33.", "In 5 doped zirconias, the standard deviation between two or three quasi-random arrangements was 0 to 1% in the monoclinic phase's mean static permittivity, 1 to 10% in the polar one's, 2 to 7% in the tetragonal one's and 3 to 32% in e33."], "doubts": ["Some of these results are doubtful; see the notes after them."], "phases": {"polar orthorhombic (Pca2₁)": {"mean_static_permittivity": {"r²SCAN+rVV10": 29.2, "r²SCAN": 28.1, "PBEsol": 29.0}, "static_permittivity_11_22_33": {"r²SCAN+rVV10": [20.9, 28.2, 38.3], "r²SCAN": [20.5, 28.3, 35.4], "PBEsol": [21.8, 29.3, 35.8]}, "mean_optical_permittivity": {"r²SCAN+rVV10": 4.69, "r²SCAN": 4.65, "PBEsol": 5.12}, "e33_C_per_m2": {"r²SCAN": -1.05, "PBEsol": -1.29}, "e31_C_per_m2": {"r²SCAN": -0.91, "PBEsol": -0.43}, "e32_C_per_m2": {"r²SCAN": -1.39, "PBEsol": -1.7}, "e15_C_per_m2": {"r²SCAN": -0.34, "PBEsol": -0.38}, "e24_C_per_m2": {"r²SCAN": 0.54, "PBEsol": 0.55}, "d33_pm_per_V": {"r²SCAN": -2.2, "PBEsol": -3.6}, "d31_pm_per_V": {"r²SCAN": -0.4, "PBEsol": 3.0}, "d32_pm_per_V": {"r²SCAN": -4.2, "PBEsol": -5.2}, "d15_pm_per_V": {"r²SCAN": -31.8, "PBEsol": -19.1}, "d24_pm_per_V": {"r²SCAN": 19.2, "PBEsol": 11.9}, "d33f_pm_per_V": {"r²SCAN": -4.01, "PBEsol": -4.56}, "C11_C22_C33_GPa": {"r²SCAN": [209, 317, 312], "PBEsol": [211, 310, 320]}, "C23_C13_C12_GPa": {"r²SCAN": [118, 67, 95], "PBEsol": [120, 89, 103]}, "C44_C55_C66_GPa": {"r²SCAN": [64, 16, 65], "PBEsol": [60, 26, 68]}, "Hill_bulk_and_shear_moduli_GPa": {"r²SCAN": [150, 50], "PBEsol": [159, 57]}, "gap_eV": {"r²SCAN+rVV10": 3.87, "r²SCAN": 3.89, "PBEsol": 3.4}, "lattice_constants_A": {"r²SCAN+rVV10": [5.263, 5.004, 5.027], "r²SCAN": [5.297, 5.013, 5.042], "PBEsol": [5.246, 4.995, 5.018]}, "no_value": {"r²SCAN+rVV10": "It's unstable against some strain, so nothing that rests on its stiffness is given.", "LDA": "It relaxed to a structure nearer to the tetragonal phase. It ended 0.45 Å rms from the pure tetragonal phase, with 8 atoms over 0.7 Å from its sites, and 22% of the way to the antipolar phase.", "HSE06": "It relaxed to a structure nearer to the tetragonal phase. It ended 0.40 Å rms from the pure tetragonal phase, with 5 atoms over 0.7 Å from its sites, and 23% of the way to the monoclinic phase."}, "what_explains_them_in_r²SCAN+rVV10": {"volume_per_cation_site_A3": 33.1, "density_g_per_cm3": 5.531, "by_element": {"Al": {"coordination": 5.2, "bond_A": 1.924, "bader_charge_e": 2.6, "mean_born_charge_e": 3.43, "shift_against_O_pm_per_MV_per_cm": 9.83}, "Zr": {"coordination": 6.1, "bond_A": 2.116, "bader_charge_e": 2.68, "mean_born_charge_e": 5.24, "shift_against_O_pm_per_MV_per_cm": 11.29}, "Si": {"coordination": 4.0, "bond_A": 1.662, "bader_charge_e": 3.3, "mean_born_charge_e": 3.86, "shift_against_O_pm_per_MV_per_cm": -10.54}, "O": {"coordination": 2.8, "bond_A": 2.029, "bader_charge_e": -1.4, "mean_born_charge_e": -2.54}}, "largest_shear_stress_that_the_held_shape_leaves_GPa": 1.1, "anions'_mean_polar_shift_A": 0.157, "vacancies'_and_guest_anions'_sites": [{"what": "anion vacancy", "bonded_sites": ["Si", "Zr", "Zr"], "nearest_dopant_A": 2.1, "nearest_vacancy_A": 3.1}, {"what": "anion vacancy", "bonded_sites": ["Si", "Zr", "Zr", "Zr"], "nearest_dopant_A": 2.2, "nearest_vacancy_A": 3.1}], "effective_polar_frequency_per_cm": 270, "ions'_part_of_the_permittivity_33": {"linear": 33.6, "between fields of ±1 MV/cm": 213.4}}}, "tetragonal (P4₂/nmc)": {"mean_static_permittivity": {"r²SCAN+rVV10": 31.2, "r²SCAN": 39.5, "PBEsol": 32.1, "LDA": 32.7, "HSE06": 37.5}, "static_permittivity's_principal_values": {"r²SCAN+rVV10": [20.0, 34.5, 39.1], "r²SCAN": [20.3, 35.8, 62.4], "PBEsol": [21.2, 36.9, 38.2], "LDA": [20.8, 31.7, 45.6], "HSE06": [20.3, 34.2, 58.0]}, "mean_optical_permittivity": {"r²SCAN+rVV10": 4.73, "r²SCAN": 4.71, "PBEsol": 5.15, "LDA": 5.15, "HSE06": 4.41}, "Hill_bulk_and_shear_moduli_GPa": {"r²SCAN+rVV10": [192, 59]}, "gap_eV": {"r²SCAN+rVV10": 4.27, "r²SCAN": 4.29, "PBEsol": 3.79, "LDA": 3.8, "HSE06": 5.48}, "lattice_constants_A": {"r²SCAN+rVV10": [5.177, 5.022, 5.008], "r²SCAN": [5.199, 5.032, 5.018], "PBEsol": [5.159, 5.015, 5.0], "LDA": [5.1, 4.977, 4.966], "HSE06": [5.182, 5.019, 5.004]}, "share_of_Hf_and_Zr_with_eight_bonds_of_those_that_vacancies_allow": {"r²SCAN+rVV10": 0.82, "r²SCAN": 0.82, "PBEsol": 0.82, "LDA": 0.87, "HSE06": 0.82}, "what_explains_them_in_r²SCAN+rVV10": {"volume_per_cation_site_A3": 32.55, "density_g_per_cm3": 5.624, "by_element": {"Al": {"coordination": 4.7, "bond_A": 1.871, "bader_charge_e": 2.59, "mean_born_charge_e": 3.26, "shift_against_O_pm_per_MV_per_cm": 2.1}, "Zr": {"coordination": 6.4, "bond_A": 2.135, "bader_charge_e": 2.69, "mean_born_charge_e": 5.28, "shift_against_O_pm_per_MV_per_cm": 1.67}, "Si": {"coordination": 4.0, "bond_A": 1.656, "bader_charge_e": 3.3, "mean_born_charge_e": 3.68, "shift_against_O_pm_per_MV_per_cm": 0.68}, "O": {"coordination": 2.8, "bond_A": 2.029, "bader_charge_e": -1.4, "mean_born_charge_e": -2.54}}, "largest_shear_stress_that_the_held_shape_leaves_GPa": 1.0, "anions'_mean_tetragonal_shift_along_a_b_c_A": [0.32, 0.08, 0.03], "vacancies'_and_guest_anions'_sites": [{"what": "anion vacancy", "bonded_sites": ["Si", "Zr", "Zr", "Zr"], "nearest_dopant_A": 2.0, "nearest_vacancy_A": 7.6}, {"what": "anion vacancy", "bonded_sites": ["Al", "Al", "Zr", "Zr"], "nearest_dopant_A": 2.4, "nearest_vacancy_A": 7.6}], "effective_polar_frequency_per_cm": 260, "ions'_part_of_the_permittivity_33": {"linear": 33.8, "between fields of ±1 MV/cm": 39.0}}}, "monoclinic (P2₁/c)": {"mean_static_permittivity": {"r²SCAN+rVV10": 20.3, "r²SCAN": 19.1, "PBEsol": 20.9, "LDA": 19.7, "HSE06": 18.1}, "static_permittivity's_principal_values": {"r²SCAN+rVV10": [18.1, 21.1, 21.8], "r²SCAN": [16.5, 19.5, 21.3], "PBEsol": [18.2, 20.8, 23.8], "LDA": [17.1, 20.1, 21.7], "HSE06": [16.0, 18.6, 19.7]}, "mean_optical_permittivity": {"r²SCAN+rVV10": 4.53, "r²SCAN": 4.48, "PBEsol": 4.92, "LDA": 4.92, "HSE06": 4.19}, "Hill_bulk_and_shear_moduli_GPa": {"r²SCAN+rVV10": [179, 74]}, "gap_eV": {"r²SCAN+rVV10": 4.12, "r²SCAN": 4.31, "PBEsol": 3.53, "LDA": 3.47, "HSE06": 5.46}, "lattice_constants_A": {"r²SCAN+rVV10": [5.297, 5.096, 5.095], "r²SCAN": [5.355, 5.104, 5.1], "PBEsol": [5.277, 5.09, 5.103], "LDA": [5.221, 5.045, 5.072], "HSE06": [5.341, 5.099, 5.092]}, "what_explains_them_in_r²SCAN+rVV10": {"angles_deg": [90.0, 90.0, 99.1], "volume_per_cation_site_A3": 33.95, "density_g_per_cm3": 5.392, "by_element": {"Al": {"coordination": 5.0, "bond_A": 1.884, "bader_charge_e": 2.59, "mean_born_charge_e": 3.28, "shift_against_O_pm_per_MV_per_cm": 1.57}, "Zr": {"coordination": 6.3, "bond_A": 2.119, "bader_charge_e": 2.68, "mean_born_charge_e": 5.16, "shift_against_O_pm_per_MV_per_cm": 0.76}, "Si": {"coordination": 4.6, "bond_A": 1.738, "bader_charge_e": 3.3, "mean_born_charge_e": 4.09, "shift_against_O_pm_per_MV_per_cm": 5.32}, "O": {"coordination": 2.9, "bond_A": 2.035, "bader_charge_e": -1.4, "mean_born_charge_e": -2.51}}, "largest_shear_stress_that_the_held_shape_leaves_GPa": 1.1, "vacancies'_and_guest_anions'_sites": [{"what": "anion vacancy", "bonded_sites": ["Al", "Si", "Zr"], "nearest_dopant_A": 2.0, "nearest_vacancy_A": 2.8}, {"what": "anion vacancy", "bonded_sites": ["Al", "Si", "Zr"], "nearest_dopant_A": 2.1, "nearest_vacancy_A": 2.8}], "effective_polar_frequency_per_cm": 330, "ions'_part_of_the_permittivity_33": {"linear": 16.8, "between fields of ±1 MV/cm": 29.9}}}}, "changes": {"from": "ZrO2, stress-free", "the polar phase's mean static permittivity": {"r²SCAN+rVV10": 4.2, "r²SCAN": 2.3, "PBEsol": 2.6, "methods_agree_on_the_sign": "yes"}, "the polar phase's e33, in C/m²": {"r²SCAN": 0.43, "PBEsol": 0.27, "methods_agree_on_the_sign": "yes"}, "the polar phase's d33 with its plane clamped, in pm/V": {"r²SCAN": -0.11, "PBEsol": -0.27, "methods_agree_on_the_sign": "yes"}, "the tetragonal phase's mean static permittivity": {"r²SCAN+rVV10": -17.5, "r²SCAN": -17.3, "PBEsol": -19.4, "LDA": -7.5, "HSE06": -14.8, "methods_agree_on_the_sign": "yes"}, "the monoclinic phase's mean static permittivity": {"r²SCAN+rVV10": 0.5, "r²SCAN": -1.0, "PBEsol": 0.3, "LDA": 0.2, "HSE06": -1.1, "methods_agree_on_the_sign": "no"}}, "r²SCAN+rVV10_structure_of_the_polar_phase": {"cell_A": [[10.527, 0.0, 0.0], [0.0, 10.008, 0.0], [0.0, 0.0, 10.054]], "fractional_positions": {"Al": "0.9778 0.0126 0.0069; 0.4707 0.5015 0.4954; 0.5093 0.2416 0.2397; 0.2803 0.5099 0.7395", "Zr": "0.9920 0.0005 0.4996; 0.0226 0.7755 0.7595; 0.0137 0.7688 0.2453; 0.9796 0.4817 0.0195; 0.0148 0.5205 0.4798; 0.0129 0.2490 0.7524; 0.0210 0.2488 0.2614; 0.7702 0.9933 0.7506; 0.7626 0.9911 0.2381; 0.7209 0.7290 0.9784; 0.7381 0.7588 0.5024; 0.7530 0.4865 0.2731; 0.7114 0.2485 0.0262; 0.7297 0.2554 0.4915; 0.4915 0.9828 0.9851; 0.4897 0.9953 0.4960; 0.5131 0.7540 0.2487; 0.4704 0.4835 0.0070; 0.5210 0.2613 0.7486; 0.2665 0.9993 0.7610; 0.2708 0.0015 0.2445; 0.2342 0.7480 0.9992; 0.2413 0.7585 0.5064; 0.2723 0.4843 0.2662; 0.2311 0.2587 0.0043; 0.2503 0.2677 0.5191", "Si": "0.7695 0.4976 0.7280; 0.4974 0.7347 0.7271", "O": "0.8501 0.8304 0.8594; 0.8955 0.8688 0.6199; 0.8604 0.8610 0.3708; 0.9123 0.8848 0.1204; 0.8333 0.5837 0.6025; 0.9214 0.6010 0.3259; 0.8125 0.5874 0.0791; 0.8844 0.4276 0.8160; 0.8776 0.3681 0.4082; 0.8745 0.3512 0.1378; 0.9305 0.0915 0.8500; 0.8427 0.1353 0.6161; 0.9095 0.1062 0.3468; 0.8269 0.1013 0.0806; 0.5813 0.8310 0.8359; 0.6562 0.9128 0.6002; 0.6119 0.8981 0.3588; 0.6512 0.8858 0.0956; 0.6967 0.5984 0.8245; 0.5678 0.6576 0.5961; 0.6820 0.6636 0.3292; 0.5631 0.6443 0.0772; 0.5930 0.3645 0.9042; 0.6917 0.3701 0.6693; 0.6235 0.4247 0.4261; 0.6151 0.3828 0.1596; 0.6668 0.1194 0.8601; 0.5777 0.1583 0.5813; 0.6701 0.1741 0.3187; 0.5647 0.1416 0.0970; 0.3433 0.8724 0.8891; 0.4032 0.8444 0.6420; 0.3628 0.8646 0.3810; 0.4047 0.8628 0.1262; 0.4221 0.6194 0.8159; 0.3177 0.5906 0.5768; 0.4283 0.6019 0.3448; 0.3174 0.5922 0.0955; 0.3314 0.3923 0.8787; 0.4118 0.3791 0.6329; 0.3771 0.3646 0.3899; 0.3817 0.3409 0.1359; 0.4275 0.1065 0.8293; 0.3298 0.0929 0.5830; 0.4308 0.1068 0.3282; 0.3217 0.0878 0.0669; 0.0961 0.8995 0.9004; 0.1433 0.8967 0.6387; 0.1112 0.8925 0.3840; 0.1662 0.8583 0.1487; 0.1629 0.6378 0.8263; 0.0699 0.6735 0.5857; 0.1617 0.6366 0.3513; 0.0593 0.6518 0.0724; 0.0779 0.3522 0.9106; 0.1492 0.4003 0.6517; 0.1272 0.3839 0.3891; 0.1302 0.3913 0.1420; 0.1783 0.1598 0.8253; 0.0804 0.1637 0.5796; 0.1792 0.1527 0.3424; 0.0763 0.1313 0.0991"}}, "notes_on_the_results": {"doubts": ["In every method the polar cell lies 30 to 33% of the way from the pure phase to the tetragonal phase, so its piezoelectric constants can be far from an undistorted one's.", "In r²SCAN+rVV10 the polar cell would deform if it were wholly free, so its permittivity is only that of a held cell.", "The polar phase's softest strain has a modulus of 10 GPa in r²SCAN and 21 GPa in PBEsol, so the constants d that involve it are uncertain.", "The polar phase's ions don't respond linearly to fields of ±1 MV/cm in r²SCAN+rVV10, so its linear values may hold only for much smaller ones.", "In r²SCAN and HSE06 the monoclinic cell lies 26 to 27% of the way from the pure phase to the polar phase, so its permittivity can be far from an undistorted one's.", "The monoclinic phase's ions don't respond linearly to fields of ±1 MV/cm in r²SCAN+rVV10, so its linear values may hold only for much smaller ones."]}, "run_times": ["one phase's search with PET-MAD, and its r²SCAN+rVV10 relaxations in our DFT code, 6 runs (94 atoms): 650 to 4,841 s each on 8 vCPUs (AMD EPYC, Intel Xeon).", "r²SCAN+rVV10 relaxations and responses to fields and strains, for 3 phases, in our DFT code (94 atoms): 2,375 s on 16 vCPUs (AMD EPYC 9R45).", "the phases relaxed again in r²SCAN, in our DFT code, with steps from PET-MAD (94 atoms): 237 s on 8 vCPUs (AMD EPYC).", "r²SCAN relaxations and responses to fields and strains, for 3 phases, in our DFT code (94 atoms): 2,479 s on 16 vCPUs (AMD EPYC).", "the phases relaxed again in PBEsol, in our DFT code, with steps from PET-MAD (94 atoms): 166 s on 8 vCPUs (AMD EPYC).", "PBEsol relaxations and responses to fields and strains, for 3 phases, in our DFT code (94 atoms): 1,588 s on 16 vCPUs (Intel Xeon).", "the phases relaxed again in LDA, in our DFT code, with steps from PET-MAD (94 atoms): 218 s on 8 vCPUs (AMD EPYC).", "LDA relaxations and responses to fields and strains, for 2 phases, in our DFT code (94 atoms): 370 s on 16 vCPUs (AMD EPYC).", "HSE06 relaxations and responses to fields and strains, for 3 phases, in our DFT code (94 atoms): 379 s on one H100."]}